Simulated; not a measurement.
{"formula": "YTi4N6", "space_group": "Cmcm", "property": "optical response and colour of a metal", "method": {"name": "r²SCAN", "program": "dft", "known_error": "In our tests on 21 metals, its reflectance near 633 nm missed the measured one by 4 percentage points in the median, but by 19 to 28 in copper, TiN and AuAl₂, and in an earlier test by 38 in VN."}, "notes": ["The spectrum is that of independent particles, without local fields or spin–orbit coupling. The free electrons' damping isn't calculated, but taken as 0.1 eV. The transitions between bands are smeared by 0.1 eV, and their lifetimes, which would smooth peaks and dips, are left out.", "A reflectance is a flat surface's at normal incidence, and the colour is that of its mirror reflection in daylight. They and ε are means over polarisations. The film is free-standing and has that mean ε, and the sunlight is AM1.5G. The sphere is far smaller than the wavelength, and a value for a range is a mean over photon energy.", "The lowest plasmon is taken as the first energy at which ε₁ rises through zero with an ε₂ under 2, or under 5 if that zero is sharp. The strongest peak of energy loss can lie far higher. Over 8 eV ε₁ often grazes zero, so the plasmon can be many eV wide, and another zero could have counted. Its energy hasn't been tested against measurement."], "structure": {"cell": {"a": 3.016, "b": 9.947, "c": 15.403}, "sites": [["Y", "4c", 0, 0.1511, 0.25], ["Ti", "8f", 0, 0.1072, 0.6338], ["Ti", "8f", 0, 0.3706, 0.5488], ["N", "4a", 0, 0, 0], ["N", "4c", 0, 0.8276, 0.25], ["N", "8f", 0, 0.2679, 0.0837], ["N", "8f", 0, 0.4659, 0.6556]], "relaxed_in": "r²SCAN", "starting_structure": "a calculated one from the Alexandria database"}, "values": {"unscreened_plasma_energy_of_free_electrons_eV": 2.51, "least_unscreened_plasma_energy_over_polarisations_eV": 1.15, "polarisation_of_plasmon_and_onset": "along a", "lowest_plasmon_eV": 12.62, "interband_onset_eV": null, "reflectance_percent": {"450 nm": 40, "550 nm": 32, "633 nm": 28, "650 nm": 27}, "permittivity_at_633_nm": {"ε1": 10, "ε2": 2.3}, "interband_ε2": {"0.5 eV": 10, "0.75 eV": 16, "1 eV": 9.9, "1.25 eV": 4.5, "1.5 eV": 2.0, "2 eV": 2.3, "3 eV": 12, "5 eV": 9.4}, "colour_CIELAB": {"L*": 63, "a*": -1, "b*": -10, "C*": 10}, "sunlight_absorbed_by_an_opaque_piece_percent": 65, "daylight_through_a_10_nm_film_percent": 57, "width_of_hyperbolic_range_eV": 0.43, "absorption_of_a_small_sphere_in_water_um2_per_um3": {"400 to 700 nm": 5.2, "700 to 1350 nm": 8.1}, "mean_interband_ε2_from_800_to_2500_nm": 8.6}, "ground_state": {"method": "r²SCAN", "program": "dft", "energy_above_hull_meV_per_atom": 0, "magnetic_order": "none"}, "notes_on_the_results": {"notes": ["The free electrons' plasma energy is 2.51 eV (3.9 along a, 1.6 along b and 1.2 along c). The plasmon is given for light polarised along a, where the crystal conducts best. That polarisation's ε₁ first rises through zero at 1.17 eV, but with an ε₂ of 5.9 that is too damped to count as a plasmon. The lowest zero that is sharp, or has little loss, is the plasmon at 12.62 eV. By axis, the lowest plasmons are: none under 8 eV (a zero at 1.17 eV is too damped) along a, 1.38 eV (a zero at 0.22 eV is too damped) along b and none under 8 eV (a zero at 0.25 eV is too damped) along c.", "Up to 8 eV, the mean ε₂ of the transitions between bands has local peaks of 17 at 0.8 eV and 14 at 3.3 eV. For light polarised along a, the ε₂ of the transitions between bands is already over 1 at 0.3 eV, the lowest energy that is looked at, so no onset is given. A clear window, in which it stays under 1 just above the plasmon, is looked for only where the plasmon lies under 5 eV.", "At 633 nm, depending on the polarisation, it reflects 26% along a, 25% along b and 33% along c, a contrast of 7 points by the unrounded values.", "Between 0.5 and 5 eV, a small sphere of it in water absorbs with its most prominent peak at 1.32 eV, where its cross-section for each volume is 14 μm² per μm³ and ε is −1.5 + 4.4i for the polarisation that absorbs most. By 5 eV that cross-section has risen further, to 37. The sphere's plasmon needs ε₁ near −3.5 and a small ε₂.", "From 0.33 eV to 0.76 eV the crystal is hyperbolic: ε₁ is negative for one polarisation and positive for another, and in both larger in size than ε₂. The loss matters least at 0.48 eV, where ε is −49 + 16i along a, 10 + 27i along b and 13 + 4.1i along c. Its lower end is set by the positive ε₁, and just beyond it ε is 5.9 + 6.0i along c. Its upper end is set by the positive ε₁, and just beyond it ε is 13 + 13i along c."]}, "run_times": {"this_property": ["r²SCAN single point with independent-particle optics (22 atoms, 300 k-points, 127 empty bands): 35 min on 16 vCPUs (AMD EPYC)."]}}